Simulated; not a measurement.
{"film": "amorphous GeSe", "guest": "Cs", "method": "Plane-wave PAW DFT in our DFT code, at Γ, in fixed periodic cells with one added atom of the guest. Many starts were proposed by a learned potential, and r²SCAN found every structure here, with a cutoff of 330 eV, coarse grids and a held total spin. Energies are single points at those structures, with a free spin and the program's search for lower electronic states, in r²SCAN, r²SCAN+rVV10 and PBEsol at 570 eV, and in HSE06 and DD-PBE0 at 510 eV. (The cutoffs are smooth, and the program's warnings quote their upper ends, 10% higher.) Another method may prefer another site, spin or path than r²SCAN's. DD-PBE0 is PBE0 with 1/ε∞ of exact exchange, here 0.11. A full shell with a wide gap was tested for a magnetic state only in r²SCAN. There is no spin–orbit coupling, and no thermal or zero-point term. A cell's highest filled and lowest empty Kohn–Sham levels are given where they lie at the guest, shifted for its images, which can put them outside the gap.", "cells": "The film is modelled by 6 periodic cells, with no surface, which were chosen from 10 for a low energy and a wide gap. First a learned NEP potential quenched them from the melt at a median rate of about 0.5 K/ps under 0.3 GPa, and the learned PET-MAD-S 1.6 annealed those. r²SCAN, in an earlier build of our DFT code, then aged each by keeping whichever of over 100 local disturbances lowered it, and r²SCAN+rVV10 relaxed it to zero stress. This record uses 2 of them.", "check_against_measurements": "We found no measured energy of solution or charge level to check these against. In As₂Se₃, cells with Cu, Ag or Au are stablest at −1 at mid-gap, while tracers of all three drift as about +1 in the real glass. In HSE06, +1 lies under 0.1 eV higher (4% of the gap or less). The guest's Bader charge is nearly the same at both, so the glass holds the two further electrons. Ten ions' bonds in silica, two silicate glasses and As₂Se₃ were a mean of 3.7% from those in X-ray absorption, and mostly too long, which missed our mark of 3%. The measured ions have compensating charges nearby, which these lack, and six are in a glass of another composition.", "known_errors": "Cells scatter by a median 0.14 eV, and in 10 trials another seed's first search moved the stablest energy by a mean of 0.15 eV (each about 6% of a typical one), and at worst by 0.65 eV. In cells four times as large, 9 energies at charge +1 moved by a mean of 0.02 eV (about 1%), 16 at +2 by 0.10 eV (2%), and 10 at higher charges by 0.25 eV (5%), and at worst by 0.53 eV. About a tenth of charged sites have a potential that is centred away from the guest, and can be further off. VASP's r²SCAN, at the same structures, differed from 21 energies of solution by a mean of 0.04 eV (1.5%). A search twice as hard found a site over 0.1 eV lower for 16 of 81 charges, and ended that much higher for 3. Real films have rarer and deeper sites, and other defects, than a few small cells do, and their density may differ.", "film_alone": {"atoms_in_a_cell": {"Ge": 52, "Se": 52}, "density_g_per_cm3": 4.72, "r²SCAN_permittivity_at_Γ_as_a_median_of_three_cells": {"static": 15.19, "optical": 8.98}, "gap_at_Γ_eV": {"r²SCAN": 0.98, "r²SCAN+rVV10": 0.97, "PBEsol": 0.78, "HSE06": 1.33, "DD-PBE0": 1.3}}, "definitions": "An energy of solution is that of moving one atom from its own crystal (bcc Cs, relaxed in each semilocal method on a dense mesh), or from the vacuum, to the lowest site found in a cell. Any electrons go to or from the middle of that method's gap. A real contact sets another Fermi level, and each eV higher adds the charge × 1 eV, so a negative energy needn't mean that the metal dissolves. A charge is the whole cell's, and needn't be the guest's oxidation state. Its images are corrected by Kumagai and Oba's scheme. Charges from 0 to +1 were tried. A learned potential relaxed over 100 starts in a cell, in its voids and its bonds, and at each charge r²SCAN relaxed the lowest few and some others. The guest replaces no atom, so a slow reaction with the film could end lower. A charge has values only if r²SCAN leaves no loose electron, hole or spin in the film in at least half of the cells, though the film's own bonds may take up or give a pair of electrons. A level under 0 or over the gap lies in a band. Two of the film's atoms count as bonded up to 0.33 Å over their covalent radii's sum, unless both are Si, Ge, B or P and they share two or more N, O or C neighbours. A bond is listed as broken or made only if their distance also changes by over 0.5 Å, and a metal's contacts with metals, Si or Ge aren't listed.", "stablest_charge_at_mid-gap": {"r²SCAN": "+1", "r²SCAN+rVV10": "+1", "PBEsol": "+1", "HSE06": "+1", "DD-PBE0": "+1"}, "its_mean_energy_of_solution_eV": {"from_its_crystal": {"r²SCAN": -2.11, "r²SCAN+rVV10": -2.43, "PBEsol": -2.16}, "from_the_free_atom": {"r²SCAN": -2.79, "r²SCAN+rVV10": -3.2, "PBEsol": -2.93, "HSE06": -2.53, "DD-PBE0": -2.45}}, "references'_moments_μB": {"the_free_atom": 1.0}, "methods_agree_on": {"the_sign_from_its_crystal": true, "the_sign_from_the_free_atom": true}, "by_charge": {"+1": {"mean_from_its_crystal_eV": {"r²SCAN": -2.11, "r²SCAN+rVV10": -2.43, "PBEsol": -2.16}, "mean_from_the_free_atom_eV": {"r²SCAN": -2.79, "r²SCAN+rVV10": -3.2, "PBEsol": -2.93, "HSE06": -2.53, "DD-PBE0": -2.45}, "r²SCAN_lowest_sites": {"cell 1": {"from_its_crystal_eV": -2.47, "charge_correction_in_that_eV": 0.15, "film's_bonds_changed": "none", "neighbours_Å": "Se 3.67, Se 3.68, Se 3.70, Se 3.73, Se 3.75, Ge 3.91, Ge 3.91, Se 3.92, Ge 4.05, Se 4.13, Se 4.22", "guest's_Bader_charge_e": 0.82, "cell's_moment_μB": 0}, "cell 2": {"from_its_crystal_eV": -1.76, "charge_correction_in_that_eV": 0.15, "film's_bonds_changed": "none", "neighbours_Å": "Se 3.35, Se 3.35, Ge 3.39, Se 3.42, Se 3.55, Ge 3.58, Se 3.66, Se 3.69, Se 3.89, Se 3.96", "guest's_Bader_charge_e": 0.77, "cell's_moment_μB": 0, "atoms_within_3.6_Å_of_the_guest_xyz": "Se -0.02 -1.62 -2.93; Se -1.98 2.70 0.06; Ge -0.46 -3.27 0.78; Se 1.69 2.52 1.58; Se 0.57 1.86 -2.97; Ge 2.15 -2.85 0.18"}}}}, "charges_with_no_value": {"0": "In r²SCAN a hole lies in the film, or in a new bond between its anions, in most or all of the cells."}, "run_times": ["the guest's starting places, by geometry alone, 2 runs: 10 s each on 4 vCPUs (AMD EPYC 9755).", "relaxations with a learned potential, and not DFT, 8 runs (105 atoms): 3 to 19 s each on one shared H100.", "relaxations at each charge, in r²SCAN at the searches' cutoff, in our DFT code, 2 runs (105 atoms): 52 to 55 s each on one H100.", "single points in r²SCAN, then r²SCAN+rVV10, then PBEsol, with the search for lower states, in our DFT code, 4 runs (104 to 105 atoms): 242 to 589 s each on 8 vCPUs (AMD EPYC, AMD EPYC 9755).", "single points in HSE06, then DD-PBE0, with the search for lower states, in our DFT code, 2 runs (104 atoms): 42 to 49 s each on one H200.", "single points in HSE06, then DD-PBE0, with the search for lower states, in our DFT code, 2 runs (105 atoms): 49 to 54 s each on one H100.", "relaxations of the film with the guest taken out, in r²SCAN at the searches' cutoff, in our DFT code, 2 runs (104 atoms): 184 to 195 s each on 4 vCPUs (AMD EPYC 9755).", "relaxations at each charge, in r²SCAN at the searches' cutoff, in our DFT code: 3 s on 4 vCPUs (AMD EPYC 9755).", "the free atom in r²SCAN, in our DFT code (1 atoms): 30 s on 8 vCPUs (AMD EPYC).", "the free atom in r²SCAN+rVV10, in our DFT code (1 atoms): 37 s on 8 vCPUs (AMD EPYC).", "the free atom in PBEsol, in our DFT code (1 atoms): 22 s on 8 vCPUs (AMD EPYC).", "the free atom in HSE06, in our DFT code (1 atoms): 32 s on 8 vCPUs (AMD EPYC).", "the free atom in DD-PBE0, in our DFT code (1 atoms): 31 s on 8 vCPUs (AMD EPYC 9755).", "the guest's own crystal, relaxed in r²SCAN, in our DFT code (1 atoms): 26 s on 8 vCPUs (AMD EPYC).", "the guest's own crystal, relaxed in r²SCAN+rVV10, in our DFT code (1 atoms): 19 s on 8 vCPUs (AMD EPYC).", "the guest's own crystal, relaxed in PBEsol, in our DFT code (1 atoms): 12 s on 8 vCPUs (AMD EPYC)."]}